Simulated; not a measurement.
{"step": "NH3* → NH2* + H*", "face": "Ir(100)", "about": "Part of a network of reactions for the thermal atomic layer deposition of Ir on itself. The slab was cut from the crystal at rev-vdW-DF2's lattice (a = 3.859 Å), and is 7.7 Å thick, with its lowest 60% of atoms held. In rev-vdW-DF2 its surface energy is 22% above that of the lowest face that was tried, (111). In rev-vdW-DF2's tests of this slab with Cl, CO and an adatom, a finer k-mesh than the energies' moved an energy of adsorption by up to 0.009 eV (0.5%), a wider cell (where the site was the same) by 0.02 eV (0.9%), and more held layers by 0.06 eV (3.3%), where the percentages are of those energies' mean size. This face is as it was cut. A real clean Ir(100) takes on a denser, nearly hexagonal top layer, which many adsorbates undo, and which wasn't calculated.", "method": "Plane-wave PAW DFT in our DFT code. rev-vdW-DF2 made the structures and vibrations, from starts that learned potentials proposed, and r²SCAN+rVV10, optB88-vdW and RPBE are single points on those structures. optB88-vdW is close kin to rev-vdW-DF2, so their agreement shows little, and RPBE has no dispersion, so it binds large fragments too weakly. A star marks what is adsorbed. Each fragment is alone in its cell on a clean face, where a film that grows is crowded and rough. Energies are electronic, with no zero-point energy unless they say so. The slab is Ir80, with its lowest 48 atoms held, in a cell of 1.19 nm² by 22.5 Å, with a dipole correction. Its k-mesh is 2×2 shifted for structures and 3×3 shifted for energies, which are extrapolated from a Gaussian smearing of 0.2 eV. Each energy had a search for lower electronic states. rev-vdW-DF2's also tested for a magnet, and the other methods have spin only where it found one. Wavenumbers are with the slab held still, so by the reduced mass the stretch of a bond to one of its atoms is too low, by up to about half where that atom is much the lighter. Reactants and products are each at their lowest found, and apart, from runs that aren't among those timed here. Free molecules and solids were relaxed in rev-vdW-DF2 too, in cells and meshes of their own, and each method has one cutoff for them and the slab. Atoms count as bonded within 1.22 times the sum of their covalent radii plus 0.1 Å, and hollows of different stacking aren't told apart.", "search": "The learned potential PET-MAD began 18 scans and 40 guesses with the bonds half made, and refined the lowest, which it also tried at 24 other places. Another learned potential climbed from 32 copies of the lowest tops. DFT tried 4 of the lowest paths, and a lower one may exist. Moves between sites and conformers are taken to be faster than the step. One calculator jumped between all these structures, which is the likely cause of any warning on its trajectory's energy.", "known_errors": ["Against 15 barriers of small molecules on Ru, Rh, Ir and NiAl, derived from measurements (three are those of functionals that match molecular beams, one of them RPBE), the mean absolute error was 0.41 eV (46% of the mean size) in rev-vdW-DF2, 0.50 (55%) in r²SCAN+rVV10, 0.35 (39%) in optB88-vdW and 0.16 (18%) in RPBE. On average rev-vdW-DF2 put the 7 from the gas 0.56 eV (77%) too low, the 5 splittings on the surface 0.29 eV (31%) too low and the 3 recombinations 0.28 eV (22%) too high. In rev-vdW-DF2, 29 differences between them of over 0.2 eV (0.87 on average) were 58% off, and 86% had the right sign. So rev-vdW-DF2 missed our pass mark (0.2 eV and 25%, with differences under 50% off and 85% right in sign). RPBE met it. Trends between faces are barely tested. No measured case had a halogen, a precursor or a large ligand, or was on Mo or a silicide.", "A random 162 steps were searched again on PET-MAD alone, about three times as hard and from another seed. In rev-vdW-DF2 its top was over 0.1 eV lower (about 14% of a typical barrier) in 24, and that much higher in 11. Only 10 of the lower ones were converged saddles that lead to the products, and those were at most 0.5 eV lower.", "As a test of the program alone, VASP made r²SCAN+rVV10 single points on the same structures for 1099 steps of smaller fragments without spin. Its barriers differed from our DFT code's by a mean 0.004 eV (0.6% of their mean size), and by at most 0.03."], "outcome": "The top is a saddle that was converged on DFT's forces, with a negative curvature along its mode. DFT relaxations from its two sides gave the structures before and after it. Those could stop at 0.05 eV/Å, so either may be a shelf and no true minimum.", "top_above_the_reactants_eV": {"rev-vdW-DF2": 1.06, "r²SCAN+rVV10": 1.04, "optB88-vdW": 1.11, "RPBE": 1.21, "range": "0.17 eV, 15% of their mean size (0.07 eV without RPBE)"}, "top_above_the_free_molecule_eV": {"rev-vdW-DF2": -0.32, "r²SCAN+rVV10": -0.51, "optB88-vdW": -0.25, "RPBE": 0.35, "range": "0.86 eV, 241% of their mean size (0.26 eV without RPBE)", "signs": "differ, but only by RPBE's"}, "reaction_energy_eV": {"rev-vdW-DF2": -0.35, "r²SCAN+rVV10": -0.46, "optB88-vdW": -0.31, "RPBE": -0.19, "range": "0.27 eV, 82% of their mean size (0.15 eV without RPBE)", "signs": "agree"}, "rates": {"about": "By transition-state theory, at kT/h over the highest in free energy of the top and the two sides, with no tunnelling, diffusion or count of equivalent paths. Where two fragments meet, a constant is per site, and is to be multiplied by both coverages. The adsorbate's atoms vibrate harmonically on a rigid slab, with imaginary modes and those under 50 cm⁻¹ raised to that, which understates the entropy of what is loosely bound.", "°C": [200, 300, 400], "forward": {"rev-vdW-DF2_zero_point_change_to_the_top_eV": -0.17, "rev-vdW-DF2_prefactor_over_the_top_at_300_°C_per_s": "7.4e+11", "log10_rate_constant_per_s": {"rev-vdW-DF2": [2.3, 4.0, 5.2], "r²SCAN+rVV10": [2.5, 4.2, 5.3], "optB88-vdW": [1.7, 3.5, 4.8], "RPBE": [0.7, 2.7, 4.1], "range": [1.8, 1.5, 1.2], "range_without_RPBE": [0.8, 0.7, 0.5]}}, "backward": {"rev-vdW-DF2_zero_point_change_to_the_top_eV": -0.03, "rev-vdW-DF2_prefactor_over_the_top_at_300_°C_per_s": "1.7e+13", "log10_rate_constant_per_s": {"rev-vdW-DF2": [-1.6, 1.1, 2.9], "r²SCAN+rVV10": [-2.5, 0.3, 2.3], "optB88-vdW": [-1.7, 1.0, 2.9], "RPBE": [-1.4, 1.2, 3.1], "range": [1.1, 0.9, 0.8], "range_without_RPBE": [0.9, 0.8, 0.6]}}, "from_the_gas": {"about": "Of an ideal gas that is trapped at every collision, and then either leaves or takes this step, on 15 sites a nm².", "collisions_per_site_and_s_at_10_Pa": [20000.0, 18000.0, 16000.0], "log10_chance_per_collision": {"rev-vdW-DF2": [-0.1, -0.3, -0.6], "r²SCAN+rVV10": [0.0, 0.0, 0.0], "optB88-vdW": [-0.4, -0.7, -1.0], "RPBE": [-6.5, -5.9, -5.5], "range": [6.5, 5.9, 5.5], "range_without_RPBE": [0.4, 0.7, 1.0]}}}, "in_rev-vdW-DF2": {"apart": {"NH3*": "N to 1 Ir", "H*": "H to 2 Ir", "NH2*": "N to 2 Ir"}, "along_the_path": {"before": {"eV_against_the_top_on_the_structures_mesh": -1.09, "parting_N1–H2_Å": 1.02, "bonded": "N to 1 Ir"}, "top": {"eV_against_the_top_on_the_structures_mesh": 0.0, "parting_N1–H2_Å": 1.37, "bonded": "N to 2 Ir; H to 1 Ir"}, "after": {"eV_against_the_top_on_the_structures_mesh": -1.35, "parting_N1–H2_Å": 2.87, "bonded": "N to 2 Ir; H to 2 Ir"}}, "at_the_top": {"bonds_to_the_slab_Å": {"N1–Ir(s)": [2.13, 2.31], "H2–Ir(s)": [1.7]}, "own_bonds_Å": {"N1–H3": 1.03, "N1–H4": 1.03}, "bader_charge_e": 0.04, "bader_charges_e": {"N1": -0.95, "H2": 0.17, "H3": 0.41, "H4": 0.41}, "work_function_eV": {"clean": 5.81, "with_it": 5.13}, "d_band_centre_of_the_bonded_atoms_when_clean_eV": -2.02, "largest_move_of_a_slab_atom_Å": 0.12, "wavenumbers_cm-1": "1116i 156 252 325 449 655 968 1066 1447 1795 3312 3424", "structure_Å": "N1 0.00 0.00 1.76; H2 1.37 0.00 1.76; H3 -0.14 0.85 2.32; H4 -0.13 -0.85 2.32; Ir(s) -1.31 0.00 0.08; Ir(s) 1.59 0.00 0.08"}}, "notes": ["No barrier was sought between the gas and its adsorbed state."], "run_times": ["a search for a fragment's poses with the learned potential PET-MAD (84 atoms): 128 s on 16 vCPUs (Intel Xeon).", "a search for a step's saddles with the learned potential PET-MAD (84 atoms): 1,342 s on 16 vCPUs (Intel Xeon).", "rev-vdW-DF2 search for a saddle and its ends in our DFT code, with the learned potential PET-MAD choosing the steps, 2 runs (84 atoms): 498 to 1,438 s each on 16 vCPUs (AMD EPYC, Intel Xeon).", "rev-vdW-DF2 relaxation of a slab in our DFT code (80 atoms): 58 s on 16 vCPUs (Intel Xeon).", "rev-vdW-DF2 single point on a slab in our DFT code, with a search for lower electronic states, 3 runs (80 to 84 atoms): 42 to 466 s each on 16 vCPUs (AMD EPYC, Intel Xeon).", "r²SCAN+rVV10 single point on a slab in our DFT code, with a search for lower electronic states, 2 runs (80 to 84 atoms): 184 to 408 s each on 16 vCPUs (AMD EPYC, Intel Xeon).", "optB88-vdW single point on a slab in our DFT code, with a search for lower electronic states, 2 runs (80 to 84 atoms): 99 to 140 s each on 16 vCPUs (Intel Xeon).", "RPBE single point on a slab in our DFT code, with a search for lower electronic states, 2 runs (80 to 84 atoms): 53 to 84 s each on 16 vCPUs (AMD EPYC, Intel Xeon).", "searches for saddles and their ends with a learned potential, and not DFT (84 atoms): 18 s on one shared H100.", "rev-vdW-DF2 force constants of an adsorbate by finite differences in our DFT code (84 atoms): 454 s on 16 vCPUs (AMD EPYC)."]}